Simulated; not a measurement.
{"formula": "BaRuAsF", "space_group": "P4/nmm", "property": "Bader charges", "method": {"name": "r²SCAN, with Bader's analysis of the density", "program": "our DFT code", "known_error": "In our tests on over 100 crystals, our DFT code's and VASP's mean charges of an element differed by 0.01 e in the median, and by about 0.3 e at most, in perchlorates, where our DFT code's match a calculation with all the electrons."}, "notes": ["A Bader charge is not an oxidation state: in a salt it's usually smaller, and in an alloy it also counts how the atoms share the space.", "Our own script averages the atoms' charges, and gives any maximum of the density on a bond between two like atoms of a non-metal or metalloid to those atoms.", "Electrons between the atoms, as in an electride, count as an atom's unless the density has a maximum there."], "values": {"mean_charges_e": {"Ba": 1.55, "Ru": -0.18, "As": -0.51, "F": -0.86}, "mean_basin_volumes_Å3": {"Ba": 24.5, "Ru": 18.9, "As": 23.9, "F": 14.9}}, "structure": {"origin_choice": 2, "cell": {"a": 4.196, "c": 9.34}, "sites": [["Ba", "2c", 0.25, 0.25, 0.3313], ["Ru", "2a", 0.75, 0.25, 0], ["As", "2c", 0.25, 0.25, 0.8675], ["F", "2b", 0.75, 0.25, 0.5]], "relaxed_in": "r²SCAN", "starting_structure": "a calculated one from the Alexandria database"}, "ground_state": {"method": "r²SCAN", "program": "our DFT code", "energy_above_hull_meV_per_atom": 0, "magnetic_order": "none"}, "run_times": {"this_property": ["Our DFT code, r²SCAN single point with Bader charges (8 atoms, 576 k-points): 20 s on 4 vCPUs (AMD EPYC)."]}}